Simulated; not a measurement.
{"formula": "Na2PdS2", "space_group": "Cmc2_1", "property": "infrared spectrum", "method": {"name": "r²SCAN, from the harmonic vibrations at Γ and the Born charges", "program": "dft", "known_error": "In our tests of r²SCAN on 200 measured infrared and Raman lines of 41 crystals, half of the frequencies were within 1.6% and nine in ten within 7%, soft ones worst, but no intensity was compared with a measurement."}, "notes": ["By symmetry, the optical modes are 5A2, seen in Raman spectra alone; and 9A1 + 4B1 + 9B2, seen in both Raman and infrared spectra.", "Only a few kinds of bond are examined in naming a mode's motion, so it may also stretch others.", "The lines are at their harmonic, transverse frequencies. Stability away from Γ wasn't calculated. Intensities are areas, averaged over directions and for a mole of the formula as it's written. A relative one has the largest as 100, and is null where symmetry forbids the line. Brackets give the direction of the field that is absorbed. Only the main shares of the kinetic energy are given.", "The remaining notes are on the crystal's structure and ground state.", "The gap in r²SCAN is typically 20 to 30% too narrow, by our tests."], "values": {"infrared_active_lines": 22, "strongest_line_cm-1": 309, "its_intensity_km_per_mol": 427, "total_intensity_km_per_mol": 979, "highest_polar_longitudinal_frequency_cm-1": 348, "lines": [{"frequency_cm-1": 35, "symmetry": "A2", "relative_intensity": null, "raman_active": true, "kinetic_energy": "Pd 54%, S 31%, Na 15%"}, {"frequency_cm-1": 59, "symmetry": "A1 (∥ c)", "relative_intensity": 0, "raman_active": true, "kinetic_energy": "Pd 62%, S 26%"}, {"frequency_cm-1": 81, "symmetry": "B2 (∥ b)", "relative_intensity": 0, "raman_active": true, "kinetic_energy": "Pd 70%, S 28%"}, {"frequency_cm-1": 92, "symmetry": "A1 (∥ c)", "relative_intensity": 4, "raman_active": true, "kinetic_energy": "S 52%, Na 44%"}, {"frequency_cm-1": 105, "symmetry": "A2", "relative_intensity": null, "raman_active": true, "kinetic_energy": "Na 98%"}, {"frequency_cm-1": 110, "symmetry": "B2 (∥ b)", "relative_intensity": 0, "raman_active": true, "kinetic_energy": "Na 52%, S 41%"}, {"frequency_cm-1": 111, "symmetry": "B1 (∥ a)", "relative_intensity": 9, "raman_active": true, "kinetic_energy": "Na 94%"}, {"frequency_cm-1": 122, "symmetry": "A1 (∥ c)", "relative_intensity": 23, "raman_active": true, "kinetic_energy": "Na 82%"}, {"frequency_cm-1": 127, "symmetry": "B1 (∥ a)", "relative_intensity": 14, "raman_active": true, "kinetic_energy": "Na 84%"}, {"frequency_cm-1": 127, "symmetry": "A2", "relative_intensity": null, "raman_active": true, "kinetic_energy": "Na 86%"}, {"frequency_cm-1": 135, "symmetry": "B2 (∥ b)", "relative_intensity": 6, "raman_active": true, "kinetic_energy": "Na 63%, Pd 23%"}, {"frequency_cm-1": 158, "symmetry": "A1 (∥ c)", "relative_intensity": 1, "raman_active": true, "kinetic_energy": "Na 87%"}, {"frequency_cm-1": 169, "symmetry": "B2 (∥ b)", "relative_intensity": 9, "raman_active": true, "kinetic_energy": "Na 66%, S 24%"}, {"frequency_cm-1": 169, "symmetry": "A1 (∥ c)", "relative_intensity": 0, "raman_active": true, "kinetic_energy": "Na 40%, Pd 31%, S 29%"}, {"frequency_cm-1": 172, "symmetry": "B2 (∥ b)", "relative_intensity": 0, "raman_active": true, "kinetic_energy": "Na 91%"}, {"frequency_cm-1": 192, "symmetry": "A1 (∥ c)", "relative_intensity": 0, "raman_active": true, "kinetic_energy": "Na 59%, S 37%"}, {"frequency_cm-1": 203, "symmetry": "B2 (∥ b)", "relative_intensity": 8, "raman_active": true, "kinetic_energy": "S 52%, Na 41%"}, {"frequency_cm-1": 220, "symmetry": "B2 (∥ b)", "relative_intensity": 25, "raman_active": true, "kinetic_energy": "Na 60%, S 39%"}, {"frequency_cm-1": 223, "symmetry": "A1 (∥ c)", "relative_intensity": 8, "raman_active": true, "kinetic_energy": "S 51%, Na 47%"}, {"frequency_cm-1": 280, "symmetry": "A2", "relative_intensity": null, "raman_active": true, "kinetic_energy": "S 98%", "motion": "stretches Pd–S"}, {"frequency_cm-1": 280, "symmetry": "B1 (∥ a)", "relative_intensity": 0, "raman_active": true, "kinetic_energy": "S 98%", "motion": "stretches Pd–S"}, {"frequency_cm-1": 309, "symmetry": "B1 (∥ a)", "relative_intensity": 100, "raman_active": true, "kinetic_energy": "S 65%, Pd 34%", "motion": "stretches Pd–S"}, {"frequency_cm-1": 310, "symmetry": "A2", "relative_intensity": null, "raman_active": true, "kinetic_energy": "S 65%, Pd 34%", "motion": "stretches Pd–S"}, {"frequency_cm-1": 310, "symmetry": "A1 (∥ c)", "relative_intensity": 10, "raman_active": true, "kinetic_energy": "S 71%, Pd 27%", "motion": "stretches Pd–S"}, {"frequency_cm-1": 317, "symmetry": "B2 (∥ b)", "relative_intensity": 4, "raman_active": true, "kinetic_energy": "S 81%, Pd 17%", "motion": "stretches Pd–S"}, {"frequency_cm-1": 330, "symmetry": "B2 (∥ b)", "relative_intensity": 1, "raman_active": true, "kinetic_energy": "S 86%", "motion": "stretches Pd–S"}, {"frequency_cm-1": 330, "symmetry": "A1 (∥ c)", "relative_intensity": 4, "raman_active": true, "kinetic_energy": "S 92%", "motion": "stretches Pd–S"}]}, "structure": {"cell": {"a": 3.552, "b": 10.323, "c": 10.87}, "sites": [["Na", "4a", 0, 0.068, 0], ["Na", "4a", 0, 0.3268, 0.2103], ["Pd", "4a", 0, 0.366, 0.8742], ["S", "4a", 0, 0.046, 0.2574], ["S", "4a", 0, 0.2202, 0.4932]], "relaxed_in": "r²SCAN", "starting_structure": "a calculated one from the Materials Project"}, "ground_state": {"method": "r²SCAN", "program": "dft", "energy_above_hull_meV_per_atom": 0, "magnetic_order": "none"}, "notes_on_the_results": {"notes": ["The Born charges, as means over directions and each element's atoms, are 1.20 for Na, 0.77 for Pd and −1.59 for S. A line's dipole needn't follow from the mean Born charges, since their principal values run from −0.70 to 2.73 for Pd and from −2.48 to −1.12 for S.", "The remaining notes are on the crystal's structure and ground state.", "An estimate puts this formula's other structure higher. It rests on a stored DFT result in the DFT code's r²SCAN+rVV10, shifted by a fit to the scale of the DFT code's r²SCAN. Only the shift depends on a structure that a learned potential relaxed."]}, "run_times": {"this_property": ["r²SCAN DFPT Γ-point phonons, permittivity and Born charges with their ground state (10 atoms, 80 k-points, further k-points of its own for the field's response): 45 s on 16 vCPUs (AMD EPYC)."]}}